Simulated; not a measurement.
{"formula": "EuV2Al20", "space_group": "Fd-3m", "property": "electric field gradients and quadrupole couplings", "method": {"name": "r²SCAN", "program": "dft", "known_error": "In our tests on 74 crystals, none a known magnet or with a U, 83 quadrupole couplings lay typically 10% from the measured ones, but small ones can be far off, and in four salts with nearly degenerate d orbitals Fe's Mössbauer splittings were mostly 1.6 to 3 times too large."}, "notes": ["The gradients are for atoms at rest. Vzz is the tensor's principal value of largest size. A coupling is the size of eQVzz/h, for the isotope's tabulated quadrupole moment Q (Stone, IAEA, INDC(NDS)-0833, 2021). A site's number counts its element's sites in the structure's order.", "Spin–orbit coupling is left out, which can move the gradients at and beside Eu. In our tests it moved some heavy elements' by next to nothing, and Bi's in Bi₂Se₃ by over half.", "The gradients are those of the magnetic state, whose order, uneven filling of the orbitals or slight distortion can give a site a gradient or an asymmetry that the structure's symmetry forbids. Where it makes a site's atoms differ, the largest is given. An NQR line leaves out the hyperfine field of that order, which would split it.", "The remaining notes are on the crystal's structure and ground state.", "r²SCAN puts Eu's filled 4f levels too high, which narrows the gap of a compound of divalent Eu or closes it, and its volume can be 5% too small. It also binds trivalent Eu too weakly, by about 0.6 eV for each Eu atom beyond its usual error, in our test against measurement.", "r²SCAN can choose the wrong magnetic order in a metal."], "caution": "Some of these results are doubtful; see the notes after them.", "structure": {"origin_choice": 2, "cell": {"a": 14.432}, "sites": [["Eu", "8a", 0.125, 0.125, 0.125], ["V", "16d", 0.5, 0.5, 0.5], ["Al", "16c", 0, 0, 0], ["Al", "48f", 0.4867, 0.125, 0.125], ["Al", "96g", 0.0589, 0.0589, 0.326]], "relaxed_in": "r²SCAN", "starting_structure": "a calculated one from the Materials Project"}, "values": {"sites": {"Eu": {"Vzz_1e21_V_per_m2": 0.0}, "V": {"Vzz_1e21_V_per_m2": -2.39, "asymmetry": 0.0, "isotope": "51V", "quadrupole_coupling_size_MHz": 3.01, "highest_NQR_line_MHz": 0.645}, "Al1": {"Vzz_1e21_V_per_m2": -1.04, "asymmetry": 0.0, "Vzz_axis": "along ⟨111⟩ (towards a neighbouring Eu)", "isotope": "27Al", "quadrupole_coupling_size_MHz": 3.69, "highest_NQR_line_MHz": 1.11}, "Al2": {"Vzz_1e21_V_per_m2": -3.58, "asymmetry": 0.18, "Vzz_axis": "along ⟨110⟩ (towards a neighbouring V)", "isotope": "27Al", "quadrupole_coupling_size_MHz": 12.7, "highest_NQR_line_MHz": 3.78}, "Al3": {"Vzz_1e21_V_per_m2": 1.6, "asymmetry": 0.34, "Vzz_axis": "along ⟨110⟩", "isotope": "27Al", "quadrupole_coupling_size_MHz": 5.68, "highest_NQR_line_MHz": 1.67}}}, "ground_state": {"method": "r²SCAN", "program": "dft", "energy_above_hull_meV_per_atom": 0, "magnetic_order": "ferromagnetic", "kind_of_order_is_decided_in_this_method": false}, "notes_on_the_results": {"notes": ["By Löwdin's projections, Al1's p orbital along the axis of Vzz holds 0.66 electrons, and the two across it 0.59 each on average; Al2's p orbital along the axis of Vzz holds 0.83 electrons, and the two across it 0.67 each on average; Al3's p orbital along the axis of Vzz holds 0.67 electrons, and the two across it 0.73 each on average. These counts move charge from anions to cations, so they compare only between sites with like neighbours, and to about 0.03 electron. In our tests an imbalance of under 0.2 electron followed the gradient poorly.", "At V, a coarser mesh of k-points may change the gradient by up to a quarter, or by 0.04 × 10²¹ V/m² where it is small.", "The remaining notes are on the crystal's structure and ground state.", "The magnetic order is undecided, since the lowest states are too close to rank with confidence."]}, "run_times": {"this_property": ["r²SCAN single point with electric field gradients, 2 runs (46 atoms, spin-polarised): 32 s (4×4×4 k-mesh) and 44 s (5×5×5 k-mesh) on 16 vCPUs (AMD EPYC).", "r²SCAN single point (46 atoms, 5×5×5 k-mesh, spin-polarised): 43 s on 16 vCPUs (AMD EPYC).", "Together these used 32 vCPU-minutes."]}}